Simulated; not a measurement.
{"series": "Loss of SMe2 from MCl5(SMe2) as a neutral molecule, in the gas", "what_changes": "the central atom, M", "about": "These values are gathered from the members' own records, and the series may have further members that aren't given here. A pair of members is compared in the methods that have both. The methods disagree on it if two put it in opposite orders, each by more than any stated margin, and it's otherwise too close to tell if one is within that margin. Signs are counted likewise. A percentage is null where the mean size is within the margin. Agreement between methods doesn't show that they're right.", "quantities": [{"quantity": "the reaction's enthalpy at 298 K, in kJ/mol", "methods_and_checks": ["Single points, in Gaussian bases, on PBE0-D3(BJ) structures, with shared vibrational and spin–orbit terms. CCSD(T) is in a triple-zeta basis, with MP2's correction to quadruple zeta. A member may never have been made. The check that follows covers only the members that are marked as within it. On 25 measured binding enthalpies of neutral ligands (mostly CO on transition metals, and amines and ethers on group 13), ωB97M-V is off by a mean of 13 kJ/mol (12%), and misses the marks that were set beforehand."], "members": [{"member": "NbCl5(SMe2)", "ωB97M-V": 83.5, "PBE0-D3(BJ)": 85.7, "r²SCAN-D4": 80.6, "ωB97M(2)": 88.8, "CCSD(T)": 86.4}, {"member": "TaCl5(SMe2)", "ωB97M-V": 89.9, "PBE0-D3(BJ)": 91.1, "r²SCAN-D4": 85.2, "ωB97M(2)": 94.6, "CCSD(T)": 91.0}, {"member": "MoCl5(SMe2)", "note": "It's within the check.", "ωB97M-V": 79.8, "PBE0-D3(BJ)": 86.7, "r²SCAN-D4": 82.2, "ωB97M(2)": 88.3, "CCSD(T)": 84.1}, {"member": "WCl5(SMe2)", "note": "It's within the check. WCl5 has a degenerate ground state, whose spin–orbit lowering (about 13 kJ/mol to first order) is treated only roughly, and may be missed in part or wholly. Every method shares that error.", "ωB97M-V": 92.0, "PBE0-D3(BJ)": 97.4, "r²SCAN-D4": 91.8, "ωB97M(2)": 99.2, "CCSD(T)": 94.0}], "agreement": {"margin": 4.0, "all methods": {"on_each_member's_sign": {"agree": 4, "disagree": 0}, "on_each_pair's_order": {"agree": 3, "disagree": 0, "too_close_to_tell": 3}}, "PBE0-D3(BJ) against ωB97M-V": {"on_each_member's_sign": {"agree": 4, "disagree": 0}, "on_each_pair's_order": {"agree": 4, "disagree": 0, "too_close_to_tell": 2}, "mean_difference": 3.93, "mean_absolute_difference_as_percent_of_the_mean_size": 4.5, "mean_absolute_difference_in_changes_between_members_as_percent_of_their_mean_size": 47.2}, "r²SCAN-D4 against ωB97M-V": {"on_each_member's_sign": {"agree": 4, "disagree": 0}, "on_each_pair's_order": {"agree": 3, "disagree": 0, "too_close_to_tell": 3}, "mean_difference": -1.35, "mean_absolute_difference_as_percent_of_the_mean_size": 3.0, "mean_absolute_difference_in_changes_between_members_as_percent_of_their_mean_size": 55.8}, "ωB97M(2) against ωB97M-V": {"on_each_member's_sign": {"agree": 4, "disagree": 0}, "on_each_pair's_order": {"agree": 4, "disagree": 0, "too_close_to_tell": 2}, "mean_difference": 6.42, "mean_absolute_difference_as_percent_of_the_mean_size": 7.4, "mean_absolute_difference_in_changes_between_members_as_percent_of_their_mean_size": 30.9}, "CCSD(T) against ωB97M-V": {"on_each_member's_sign": {"agree": 4, "disagree": 0}, "on_each_pair's_order": {"agree": 4, "disagree": 0, "too_close_to_tell": 2}, "mean_difference": 2.57, "mean_absolute_difference_as_percent_of_the_mean_size": 3.0, "mean_absolute_difference_in_changes_between_members_as_percent_of_their_mean_size": 24.4}}}, {"quantity": "the length of the bond that breaks, in Å", "methods_and_checks": ["Relaxed in PBE0-D3(BJ), in the DFT code. On 33 measured gas-phase bond lengths, PBE0-D3(BJ) is off by a mean of 0.009 Å (0.5%), and passes the marks that were set beforehand."], "members": [{"member": "NbCl5(SMe2)", "PBE0-D3(BJ)": 2.752}, {"member": "TaCl5(SMe2)", "PBE0-D3(BJ)": 2.734}, {"member": "MoCl5(SMe2)", "PBE0-D3(BJ)": 2.644}, {"member": "WCl5(SMe2)", "PBE0-D3(BJ)": 2.607}]}]}